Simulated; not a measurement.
{"material": "amorphous SiO₂/largely crystalline HfO₂ with an oxide layer of 75% Ti and 25% In", "family": "dipole layers between amorphous silica and largely crystalline hafnia", "design": {"dopant": "In", "codopant": "Ti", "share": 75}, "added_cations_1e14_per_cm2": {"In": 1.81, "Ti": 5.44}, "method": "Learned potentials made this structure. NEP89 quenched the two films, and PET-MAD relaxed them, and then, with every mass set to 25 u, melted the middle of the stack at 5000 K, held it at 3200 K for 4.5 ps, cooled it to 1400 K in 9 ps and then to 100 K, and relaxed it. r²SCAN at 500 eV (PAW, Γ point, dipole correction) then relaxed it for up to 12 steps, towards 0.12 eV/Å. Atoms tagged 0 stayed where the potentials put them, and those tagged 2 moved as one body. The undoped stacks' and crystalline oxides' values were calculated beforehand in the DFT code, with the same PAW files. A threshold shift is the vacuum step of a blank, which is the same stack with a layer of HfO₂, less this stack's.", "check_against_measurements": "This method missed its check: for six elements, differences between mean shifts were 0.32 V off, where 0.25 was allowed and predicting no change gives 0.44. That supports a large change's direction, and not its size. The other quantities are unchecked. No measured shift was compared for In. Measured with Ti alone, in other stacks: about +0.25 V for 1 nm of its oxide (Maeng et al., Applied Physics Letters 96, 082905, 2010).", "limits": "There is no silicon channel, gate metal or fixed charge, and the layer was put at the interface by hand. The potentials have no explicit long-range electrostatics. PET-MAD's energies favour large dipoles more than r²SCAN's do, so it probably exaggerates differences between layers. The slab's free faces can set its gap. The melt's height is fixed by an assumed volume for each oxide, which the added thickness mostly repeats.", "note": "This is one small glass. Its step scatters from glass to glass by 0.6 to 1.2 V, depending on the layer, so only the mean of many is a prediction. A state's shares are as the DFT code divides it among the atoms, and another division would give other shares.", "zero_of_the_shifts": "The blank only adds HfO₂ to HfO₂, which should shift nothing, yet its vacuum step lies 0.26 ± 0.05 V from that of the stack with no layer, for an unknown cause. So the zero of these shifts is unsure by about that much, and those from the blank were mostly more negative than the measured ones. This layer's mean shift is negative from the blank and positive from the stack with no layer, so the calculation doesn't show which way it moves a threshold.", "threshold_shift_of_all_cells_V": {"mean": -0.133, "standard_error": 0.06, "cells": 127, "mean_from_the_stack_with_no_layer": 0.128}, "r2SCAN": {"vacuum_step_hafnia_less_silica_eV": -1.901, "slab_gap_eV": 3.385, "highest_filled_state_shares": {"Si": 0.0, "O": 0.94, "Hf": 0.05, "Ti": 0.01, "In": 0.0}, "lowest_empty_state_shares": {"Si": 0.0, "O": 0.19, "Hf": 0.04, "Ti": 0.74, "In": 0.02}, "threshold_shift_V": 0.106, "largest_force_left_eV_per_angstrom": 0.053, "dopants": {"In": {"effective_coordination_number": 4.71, "oxygen_bond_angstrom": 2.12, "share_of_its_oxygens_on_Si": 0.2, "share_of_its_oxygens_on_Hf": 0.7}, "Ti": {"effective_coordination_number": 4.47, "oxygen_bond_angstrom": 1.889, "share_of_its_oxygens_on_Si": 0.19, "share_of_its_oxygens_on_Hf": 0.7}}, "Si_O_Si_bridges": 43, "oxygens_on_one_Si": 10, "O_O_bonds": 0}, "structure_from_the_learned_potentials": {"cell_angstrom": [10.5, 10.5, 29.0], "elements": "Si O O Si O O Si O O O O O O O O O O O Si Si O Si O O O O Si Si O O Si O O Si Si O Si O Si Si O O O O Si Si O O O O O O O Si Si O O O Si Si Si O O Si O O O Si O O O Si O O O O Hf O O O O Hf O O O O Hf O O O O O O Hf O Hf O O Hf O O O O Hf Hf Hf Hf Hf O Hf Hf Hf Hf O Hf Hf Hf O Hf O O O O Hf O Hf O O O O O O O O O O Hf O O Hf O Hf O O O O Ti O O O O O Ti O Ti In O Ti Ti O O O In Ti O O O", "tags": "00100110100011011001000010011011101100100111100001101101110010010111010111121121111211222212122221221222112121112122112211122111221212221122211211111111111111111111111", "positions_angstrom": [[9.808, 4.388, 6.05], [6.827, 3.411, 7.843], [0.724, 5.598, 12.464], [0.954, 9.727, 6.497], [6.502, 7.398, 5.501], [5.026, 6.86, 9.841], [3.021, 4.535, 9.272], [2.878, 5.903, 8.406], [8.6, 7.844, 9.771], [0.759, 0.532, 5.511], [5.803, 4.938, 6.053], [9.678, 7.114, 7.505], [5.939, 4.549, 14.501], [3.548, 1.613, 11.574], [9.866, 4.404, 7.664], [3.019, 8.304, 9.302], [7.536, 5.861, 17.72], [4.779, 7.23, 7.338], [6.358, 0.833, 6.485], [5.759, 9.516, 12.167], [8.28, 4.0, 5.655], [10.03, 7.358, 5.942], [0.396, 3.266, 5.557], [7.738, 0.859, 7.384], [6.256, 4.607, 10.104], [0.888, 8.255, 5.816], [6.811, 3.658, 6.247], [8.527, 8.187, 11.348], [2.106, 9.87, 11.173], [4.859, 0.7, 7.201], [10.392, 4.162, 9.182], [9.99, 5.371, 10.205], [5.372, 3.215, 12.394], [3.263, 0.778, 7.635], [5.822, 3.403, 9.118], [3.659, 4.899, 10.753], [3.914, 7.117, 8.681], [10.159, 9.804, 7.519], [5.163, 1.849, 11.538], [6.037, 6.415, 6.696], [4.265, 3.652, 8.662], [9.336, 1.549, 12.132], [5.802, 2.061, 10.048], [1.525, 3.913, 9.256], [5.176, 5.588, 10.822], [0.844, 1.93, 6.362], [7.196, 6.24, 7.855], [6.655, 10.052, 5.504], [10.175, 5.834, 5.375], [0.999, 1.572, 10.689], [4.599, 9.281, 11.084], [2.39, 1.992, 6.925], [8.638, 6.656, 12.006], [2.428, 0.871, 10.668], [7.415, 8.677, 5.898], [9.622, 9.008, 12.151], [9.548, 2.98, 9.88], [3.124, 0.892, 9.214], [9.21, 0.554, 8.031], [8.287, 7.394, 8.273], [9.88, 1.588, 10.631], [6.299, 2.237, 5.64], [8.869, 8.301, 5.254], [3.129, 8.662, 10.891], [10.222, 1.77, 7.562], [8.826, 4.382, 12.697], [5.946, 0.631, 12.255], [4.697, 3.85, 13.731], [7.6, 8.695, 7.54], [9.182, 0.476, 9.653], [2.43, 9.941, 7.165], [9.76, 5.416, 11.821], [5.339, 8.889, 13.575], [9.886, 6.1, 19.938], [0.901, 7.612, 14.146], [6.266, 9.076, 23.735], [7.812, 1.449, 19.571], [3.043, 2.645, 19.538], [2.768, 9.079, 23.737], [8.508, 8.247, 18.32], [8.176, 1.723, 14.876], [7.313, 5.526, 13.413], [5.486, 0.172, 15.703], [4.512, 6.673, 21.732], [1.499, 6.166, 17.883], [4.112, 0.565, 18.072], [4.511, 2.676, 23.309], [9.764, 6.637, 23.694], [1.014, 9.398, 21.924], [2.764, 3.824, 23.746], [4.531, 5.02, 18.23], [6.262, 1.383, 23.68], [8.241, 0.568, 17.738], [2.765, 0.013, 22.203], [1.006, 1.428, 21.724], [6.266, 0.014, 22.207], [4.51, 1.423, 21.723], [5.753, 7.758, 16.471], [9.766, 0.017, 22.21], [9.766, 9.081, 23.741], [6.327, 2.539, 16.844], [4.515, 9.396, 21.918], [8.015, 1.427, 21.727], [4.516, 7.93, 23.313], [2.476, 4.273, 18.413], [7.846, 6.76, 19.585], [1.012, 2.675, 23.314], [9.861, 9.7, 17.939], [6.259, 3.824, 23.736], [1.118, 1.684, 19.617], [6.523, 4.071, 18.196], [7.666, 7.575, 16.494], [8.017, 7.93, 23.314], [6.183, 0.281, 20.111], [6.262, 5.264, 22.212], [2.763, 5.265, 22.219], [2.648, 9.621, 18.444], [2.813, 8.986, 16.524], [1.015, 7.932, 23.318], [9.762, 1.385, 23.684], [8.17, 3.248, 18.955], [6.404, 5.292, 20.086], [6.169, 7.793, 19.58], [9.764, 5.267, 22.22], [8.018, 6.676, 21.731], [4.556, 8.754, 15.348], [0.748, 8.56, 19.058], [2.726, 3.211, 16.68], [8.015, 4.15, 21.926], [8.018, 9.398, 21.921], [10.462, 0.3, 14.43], [2.765, 6.636, 23.69], [8.025, 9.486, 15.664], [2.76, 1.382, 23.674], [1.014, 4.151, 21.932], [6.268, 6.634, 23.684], [1.608, 7.302, 16.053], [0.723, 3.412, 18.879], [4.51, 4.147, 21.921], [8.012, 2.678, 23.313], [9.762, 3.826, 23.746], [4.636, 6.57, 19.608], [2.712, 0.23, 20.159], [1.01, 6.678, 21.736], [1.052, 0.439, 17.991], [3.287, 7.246, 14.77], [1.041, 6.8, 19.62], [0.746, 2.893, 14.301], [2.624, 5.55, 20.114], [3.288, 7.952, 19.217], [10.405, 8.466, 16.387], [8.105, 6.794, 14.724], [2.146, 6.469, 13.288], [7.075, 8.783, 11.645], [4.553, 1.381, 19.749], [4.404, 1.864, 16.426], [5.762, 2.646, 19.473], [9.788, 1.792, 13.89], [2.171, 3.75, 14.912], [3.939, 2.656, 14.556], [5.778, 6.024, 12.236], [3.309, 4.747, 13.55], [9.738, 8.904, 14.215], [7.294, 0.735, 16.043], [2.805, 7.445, 11.913], [1.539, 5.371, 15.329], [9.709, 0.509, 19.936]]}, "structure_after_r2SCAN": {"cell_angstrom": [10.5, 10.5, 29.0], "elements": "Si O O Si O O Si O O O O O O O O O O O Si Si O Si O O O O Si Si O O Si O O Si Si O Si O Si Si O O O O Si Si O O O O O O O Si Si O O O Si Si Si O O Si O O O Si O O O Si O O O O Hf O O O O Hf O O O O Hf O O O O O O Hf O Hf O O Hf O O O O Hf Hf Hf Hf Hf O Hf Hf Hf Hf O Hf Hf Hf O Hf O O O O Hf O Hf O O O O O O O O O O Hf O O Hf O Hf O O O O Ti O O O O O Ti O Ti In O Ti Ti O O O In Ti O O O", "tags": "00100110100011011001000010011011101100100111100001101101110010010111010111121121111211222212122221221222112121112122112211122111221212221122211211111111111111111111111", "positions_angstrom": [[9.808, 4.388, 6.05], [6.827, 3.411, 7.843], [0.741, 5.567, 12.453], [0.954, 9.727, 6.497], [6.502, 7.398, 5.501], [5.019, 6.852, 9.843], [3.018, 4.531, 9.267], [2.878, 5.903, 8.406], [8.546, 7.84, 9.782], [0.759, 0.532, 5.511], [5.803, 4.938, 6.053], [9.678, 7.114, 7.505], [5.922, 4.556, 14.511], [3.563, 1.603, 11.58], [9.866, 4.404, 7.664], [3.015, 8.305, 9.292], [7.402, 5.94, 17.72], [4.779, 7.23, 7.338], [6.358, 0.833, 6.485], [5.733, 9.512, 12.174], [8.28, 4.0, 5.655], [10.03, 7.358, 5.942], [0.396, 3.266, 5.557], [7.738, 0.859, 7.384], [6.256, 4.601, 10.109], [0.888, 8.255, 5.816], [6.811, 3.658, 6.247], [8.505, 8.163, 11.359], [2.137, 9.868, 11.196], [4.859, 0.7, 7.201], [10.394, 4.156, 9.178], [9.991, 5.367, 10.202], [5.371, 3.2, 12.421], [3.263, 0.778, 7.635], [5.822, 3.401, 9.117], [3.656, 4.889, 10.753], [3.914, 7.117, 8.681], [10.159, 9.804, 7.519], [5.176, 1.844, 11.54], [6.037, 6.415, 6.696], [4.265, 3.652, 8.662], [9.339, 1.519, 12.146], [5.806, 2.064, 10.051], [1.525, 3.904, 9.248], [5.169, 5.579, 10.818], [0.844, 1.93, 6.362], [7.196, 6.24, 7.855], [6.655, 10.052, 5.504], [10.175, 5.834, 5.375], [1.008, 1.563, 10.713], [4.632, 9.276, 11.033], [2.39, 1.992, 6.925], [8.656, 6.637, 12.01], [2.439, 0.868, 10.673], [7.415, 8.677, 5.898], [9.615, 9.007, 12.118], [9.563, 2.974, 9.898], [3.123, 0.887, 9.216], [9.21, 0.554, 8.031], [8.287, 7.394, 8.273], [9.889, 1.578, 10.641], [6.299, 2.237, 5.64], [8.869, 8.301, 5.254], [3.152, 8.662, 10.875], [10.222, 1.77, 7.562], [8.832, 4.368, 12.702], [5.972, 0.621, 12.237], [4.68, 3.843, 13.748], [7.6, 8.695, 7.54], [9.19, 0.474, 9.655], [2.43, 9.941, 7.165], [9.772, 5.394, 11.819], [5.196, 8.964, 13.575], [9.682, 6.232, 19.945], [0.9, 7.602, 14.097], [6.041, 9.247, 23.735], [7.625, 1.556, 19.585], [2.78, 2.751, 19.57], [2.543, 9.249, 23.737], [8.345, 8.339, 18.31], [8.138, 1.757, 14.884], [7.306, 5.505, 13.401], [5.427, 0.179, 15.758], [4.287, 6.844, 21.732], [1.32, 6.227, 17.874], [3.882, 0.625, 18.08], [4.286, 2.846, 23.309], [9.539, 6.808, 23.694], [0.789, 9.568, 21.924], [2.539, 3.994, 23.746], [4.323, 5.177, 18.196], [6.037, 1.553, 23.68], [8.115, 0.727, 17.755], [2.54, 0.184, 22.203], [0.782, 1.598, 21.724], [6.041, 0.184, 22.207], [4.285, 1.593, 21.723], [5.69, 7.78, 16.378], [9.54, 0.188, 22.21], [9.541, 9.251, 23.741], [6.238, 2.6, 16.835], [4.29, 9.566, 21.918], [7.79, 1.597, 21.727], [4.291, 8.1, 23.313], [2.266, 4.338, 18.393], [7.633, 6.888, 19.58], [0.787, 2.846, 23.314], [9.632, 9.741, 17.68], [6.034, 3.995, 23.736], [0.849, 1.764, 19.586], [6.312, 4.189, 18.187], [7.588, 7.587, 16.47], [7.792, 8.1, 23.314], [5.969, 0.452, 20.118], [6.038, 5.434, 22.212], [2.538, 5.435, 22.219], [2.386, 9.688, 18.45], [2.715, 8.962, 16.568], [0.79, 8.102, 23.318], [9.537, 1.555, 23.684], [7.903, 3.388, 19.048], [6.174, 5.429, 20.077], [5.936, 7.897, 19.482], [9.539, 5.438, 22.22], [7.793, 6.846, 21.731], [4.441, 8.791, 15.354], [0.51, 8.637, 18.925], [2.639, 3.238, 16.685], [7.79, 4.32, 21.926], [7.793, 9.569, 21.921], [10.398, 0.251, 14.495], [2.54, 6.807, 23.69], [8.077, 9.581, 15.865], [2.535, 1.553, 23.674], [0.788, 4.321, 21.932], [6.042, 6.804, 23.684], [1.537, 7.283, 16.032], [0.501, 3.467, 18.765], [4.285, 4.317, 21.921], [7.788, 2.848, 23.313], [9.537, 3.997, 23.746], [4.401, 6.688, 19.603], [2.466, 0.335, 20.142], [0.785, 6.849, 21.736], [0.8, 0.496, 17.959], [3.238, 7.232, 14.779], [0.85, 6.924, 19.594], [0.705, 2.86, 14.302], [2.399, 5.622, 20.103], [2.971, 8.047, 19.35], [10.27, 8.357, 16.292], [8.046, 6.852, 14.676], [2.162, 6.468, 13.26], [7.06, 8.716, 11.77], [4.288, 1.499, 19.743], [4.31, 1.874, 16.458], [5.415, 2.786, 19.347], [9.755, 1.751, 13.911], [2.125, 3.746, 14.909], [3.904, 2.659, 14.572], [5.778, 6.011, 12.233], [3.297, 4.746, 13.564], [9.709, 8.843, 14.168], [7.193, 0.854, 16.087], [2.846, 7.438, 11.894], [1.481, 5.354, 15.339], [9.496, 0.702, 20.002]]}, "run_times": ["melt and quench of 2 cells with the learned potential PET-MAD, 64 runs (167 atoms): 2,274 to 6,223 s each on 4 vCPUs (AMD EPYC, Intel Xeon).", "r²SCAN relaxation, 128 runs (167 atoms): 106 to 886 s each on 16 vCPUs (AMD EPYC, Intel Xeon).", "HSE06 single point, 4 runs (167 atoms): 436 to 831 s each on 16 vCPUs (AMD EPYC, Intel Xeon)."]}